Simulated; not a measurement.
{"material": "amorphous Si₇₂Y₂₈ oxynitride with 48% N", "nominal_atomic_percent": {"N": 28.8, "O": 31.2, "Si": 28.8, "Y": 11.2}, "how_its_cells_were_made": "The learned potential PET-MAD-S 1.6 cooled 6 melts of about 102 atoms (starting temperature 3700 to 4100 K) at 82 to 90 K/ps, with its pressure corrected to DFT's, to 45% of their starting temperature, and then to 300 K in a few ps. VASP, in r²SCAN+rVV10 without spin, then relaxed each glass's atoms and volume at 0 K. Springs kept the hot anions from pairing. So fast a quench leaves more disorder than a real glass has, and the composition may really crystallise or unmix.", "cell": "Number 1 of 6. One cell's values scatter about the glass's.", "atoms_in_the_cell": {"N": 29, "O": 31, "Si": 29, "Y": 11}, "structure": {"method": "A learned potential's quench, last relaxed in r²SCAN+rVV10 by our DFT code.", "cubic_cell_side_angstrom": 10.688, "positions_angstrom": {"N": [[10.17, 3.9, 9.11], [8.73, 8.21, 0.33], [10.29, 10.3, 9.64], [6.61, 9.58, 1.74], [1.35, 4.61, 7.19], [3.11, 5.56, 3.89], [5.93, 7.46, 0.2], [7.68, 10.52, 4.37], [1.46, 7.39, 7.98], [7.71, 4.57, 8.25], [0.8, 6.72, 5.27], [5.38, 1.42, 4.74], [8.03, 1.12, 1.88], [1.32, 4.32, 2.05], [7.85, 2.1, 9.47], [9.1, 8.54, 5.82], [6.75, 3.32, 2.69], [5.36, 3.29, 7.98], [4.07, 0.32, 2.41], [8.76, 3.79, 0.89], [9.73, 6.14, 7.24], [1.71, 9.2, 2.77], [10.54, 7.1, 2.29], [9.77, 3.48, 6.36], [0.8, 7.87, 10.6], [2.09, 0.46, 0.28], [0.0, 0.1, 4.51], [9.61, 3.11, 3.45], [1.49, 1.56, 2.7]], "O": [[4.9, 6.54, 5.65], [9.14, 8.4, 8.54], [7.41, 2.57, 5.24], [1.3, 1.81, 6.55], [1.52, 5.33, 9.84], [5.51, 6.56, 3.12], [5.03, 8.38, 8.38], [8.65, 0.57, 6.38], [4.42, 0.82, 9.48], [2.47, 6.94, 1.8], [2.61, 9.87, 8.58], [2.27, 2.91, 9.05], [6.89, 9.99, 9.9], [5.31, 4.21, 4.74], [3.85, 2.38, 0.99], [10.49, 2.0, 0.06], [1.25, 3.48, 4.63], [4.73, 9.39, 4.33], [8.13, 6.5, 2.37], [3.46, 6.84, 9.8], [6.2, 0.22, 6.87], [1.03, 9.87, 6.67], [6.06, 3.84, 10.44], [3.23, 8.6, 6.33], [10.51, 10.53, 1.58], [7.2, 7.18, 7.04], [8.08, 4.98, 5.02], [4.03, 5.01, 1.34], [2.85, 0.43, 5.08], [3.97, 9.2, 0.01], [8.9, 9.05, 2.92]], "Si": [[9.16, 10.11, 5.23], [3.24, 10.49, 9.93], [4.7, 5.72, 4.25], [7.0, 0.85, 5.55], [10.0, 8.69, 9.94], [8.77, 7.58, 7.18], [6.76, 3.39, 9.0], [0.74, 6.24, 6.84], [0.36, 0.48, 0.16], [8.83, 3.54, 4.95], [4.71, 7.92, 9.84], [1.18, 7.97, 1.7], [1.17, 4.03, 8.8], [0.78, 3.34, 6.15], [9.03, 7.76, 1.92], [4.23, 0.26, 4.08], [0.75, 3.1, 3.13], [0.74, 10.63, 2.93], [8.33, 2.76, 2.22], [7.06, 8.77, 0.28], [2.73, 5.3, 2.29], [9.21, 2.87, 10.21], [9.28, 4.53, 7.74], [1.85, 6.95, 9.57], [2.09, 8.89, 7.4], [6.05, 2.89, 4.12], [7.81, 10.34, 2.68], [2.87, 1.27, 1.64], [1.29, 0.42, 5.65]], "Y": [[3.89, 3.88, 10.18], [4.3, 1.56, 7.41], [6.43, 5.34, 1.44], [4.67, 8.61, 2.18], [10.43, 5.28, 0.85], [2.46, 7.67, 4.47], [8.34, 0.12, 8.52], [6.33, 5.11, 6.64], [5.52, 8.57, 6.36], [9.47, 6.72, 4.47], [6.02, 1.09, 0.7]]}}, "density": {"method": "The volume that VASP's r²SCAN+rVV10 gave after the learned potential's quench.", "known_error": "It was 4% from the measured density (root mean square) in 45 oxide glasses and dense films.", "g_per_cm3": 3.66}, "thermal_conductivity": {"method": "Calculated by the harmonic theory of Allen and Feldman, in r²SCAN+rVV10 without spin, by our plane-wave PAW DFT code. That relaxed the cell's atoms again at its volume, to 0.003 eV/Å, and found its force constants by perturbation theory, at 500 eV and Γ. They were interpolated to 4×4×4 wavevectors, with the long-ranged forces of the Born charges. A mode's diffusivity sums its couplings to the others by the heat flux, and we gave that sum's delta function a Gaussian's standard deviation of 1.5 meV, which is four spacings of the lower half of the modes. The modes have Bose–Einstein statistics, and the structure is frozen at every temperature. Anharmonicity, the long free paths of sound waves, any electrons' heat and a film's interfaces are left out.", "known_error": "It usually reads low, and it failed its check on films. For about 55 bulk oxide glasses at room temperature, it gave a median 0.8 of the measured value, and 0.65 to 1.1 for eight in ten. About a quarter of those were measured as diffusivities, which we multiplied by our own heat capacities. For 19 oxide and nitride films the median was 0.8 too, but that range was 0.5 to 1.6, and it predicted the changes between one laboratory's films no better than assuming none. In–Zn and In–Ga–Zn oxides read 0.45 to 0.75, and no oxide of Hf or Zr could be checked. Other temperatures are nearly unchecked, and the cold values can be much lower still, as Si₃N₄'s was at 100 K.", "at_300_k_w_per_m_k": 0.914, "along_x_y_and_z_at_300_k_w_per_m_k": [0.924, 0.914, 0.902], "by_temperature_w_per_m_k": {"100 K": 0.402, "150 K": 0.591, "200 K": 0.731, "250 K": 0.835, "300 K": 0.914, "400 K": 1.02, "500 K": 1.09, "600 K": 1.13}}, "dielectric_response": {"method": "Perturbation theory in r²SCAN+rVV10 by our DFT code, on a shifted 2×2×2 mesh, with the ions' part from the harmonic modes at Γ. One soft mode can dominate that part in a cell.", "known_error": "These weren't themselves checked against measurements. In 356 oxide cells both constants were a median 2% above those of a method in VASP, whose static constant erred by about 25% against measured oxides. That one was 1.6 to 1.8 times too high for five of nine films with much La or Zr, and only 0.4 to 0.6 of the four highest measured constants, those of Nb₂O₅, SrTa₂O₆, LaLuO₃ and a bismuth borate.", "electronic_dielectric_constant": 3.7, "static_dielectric_constant": 11.2, "mean_born_charges_e": {"N": -2.41, "O": -2.09, "Si": 3.25, "Y": 3.67}}, "run_times": ["r²SCAN+rVV10 relaxation, perturbation theory with a field and Allen–Feldman sums in our DFT code (100 atoms): 399 s on 16 vCPUs (AMD EPYC)."]}